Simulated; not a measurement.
{"formula": "C17H16Cl2N2", "space_group": "P-1", "property": "electric field gradients and quadrupole couplings", "method": {"name": "r²SCAN+rVV10", "program": "dft", "known_error": "In our tests on 74 crystals, 83 quadrupole couplings of various elements lay typically 10% from the measured ones, and within 25% four times in five, though small ones can be far off."}, "notes": ["The gradients are for atoms at rest. Vzz is the tensor's principal value of largest size. A coupling is the size of eQVzz/h, for the isotope's tabulated quadrupole moment Q (Stone, IAEA, INDC(NDS)-0833, 2021). A site's number counts its element's sites in the structure's order.", "Our tests had no ²H, and no ¹⁴N in a molecule. Where water or a CH₃, NH₃ or NH₄ group turns, a measured coupling is an average, and can be far smaller.", "The remaining notes are on the crystal's structure and ground state.", "In a crystal of molecules, the gap in r²SCAN+rVV10 was typically 35 to 45% narrower than by G₀W₀ in our tests."], "structure": {"cell": {"a": 7.412, "b": 9.137, "c": 11.779, "alpha": 81.77, "beta": 71.97, "gamma": 82.69}, "sites": [["C", "2i", -0.0134, 0.172, 0.3658], ["C", "2i", 0.0626, 0.7246, 0.5511], ["C", "2i", 0.063, 0.2913, 0.5113], ["C", "2i", 0.0763, 0.7194, 0.1331], ["C", "2i", 0.1194, 0.8643, 0.0906], ["C", "2i", 0.1619, 0.0893, 0.34], ["C", "2i", 0.1837, 0.6061, 0.0684], ["C", "2i", 0.2397, 0.2074, 0.4886], ["C", "2i", 0.2669, 0.8969, 0.9857], ["C", "2i", 0.2884, 0.1095, 0.4007], ["C", "2i", 0.3006, 0.0524, 0.945], ["C", "2i", 0.3333, 0.6347, 0.9643], ["C", "2i", 0.3748, 0.78, 0.9236], ["C", "2i", 0.3778, 0.2214, 0.5512], ["C", "2i", 0.4391, 0.2544, 0.8224], ["C", "2i", 0.4542, 0.5323, 0.3326], ["C", "2i", 0.497, 0.307, 0.6885], ["H", "2i", 0.0405, 0.3047, 0.7863], ["H", "2i", 0.0269, 0.3708, 0.5767], ["H", "2i", 0.0348, 0.9543, 0.1391], ["H", "2i", 0.1967, 0.6567, 0.5376], ["H", "2i", 0.2018, 0.0122, 0.2726], ["H", "2i", 0.212, 0.1317, 1.0062], ["H", "2i", 0.3086, 0.3196, 0.8691], ["H", "2i", 0.3408, 0.5201, 0.2942], ["H", "2i", 0.4158, 0.5439, 0.9166], ["H", "2i", 0.3763, 0.7649, 0.3546], ["H", "2i", 0.428, 0.0485, 0.378], ["H", "2i", 0.4066, 0.4947, 0.4284], ["H", "2i", 0.4204, 0.5406, 0.7082], ["H", "2i", 0.4914, 0.8041, 0.8431], ["H", "2i", 0.4466, 0.7229, 0.1435], ["H", "2i", 0.5185, 0.1619, 0.5158], ["N", "2i", 0.3426, 0.2982, 0.6388], ["N", "2i", 0.4205, 0.0961, 0.8463], ["Cl", "2i", 0.1293, 0.4246, 0.1202], ["Cl", "2i", 0.1735, 0.8494, 0.7101]], "relaxed_in": "r²SCAN+rVV10", "starting_structure": "a measured one from the Crystallography Open Database"}, "values": {"sites": {"C1": {"Vzz_1e21_V_per_m2": -3.66, "asymmetry": 0.6}, "C2": {"Vzz_1e21_V_per_m2": 2.53, "asymmetry": 0.28}, "C3": {"Vzz_1e21_V_per_m2": 3.1, "asymmetry": 0.01}, "C4": {"Vzz_1e21_V_per_m2": 2.82, "asymmetry": 0.31}, "C5": {"Vzz_1e21_V_per_m2": 3.21, "asymmetry": 0.05}, "C6": {"Vzz_1e21_V_per_m2": 2.62, "asymmetry": 0.25}, "C7": {"Vzz_1e21_V_per_m2": -3.68, "asymmetry": 0.58}, "C8": {"Vzz_1e21_V_per_m2": 2.57, "asymmetry": 0.27}, "C9": {"Vzz_1e21_V_per_m2": 2.59, "asymmetry": 0.26}, "C10": {"Vzz_1e21_V_per_m2": 3.19, "asymmetry": 0.05}, "C11": {"Vzz_1e21_V_per_m2": 3.3, "asymmetry": 0.12}, "C12": {"Vzz_1e21_V_per_m2": 2.56, "asymmetry": 0.28}, "C13": {"Vzz_1e21_V_per_m2": 3.16, "asymmetry": 0.04}, "C14": {"Vzz_1e21_V_per_m2": 3.33, "asymmetry": 0.13}, "C15": {"Vzz_1e21_V_per_m2": 2.03, "asymmetry": 0.35}, "C16": {"Vzz_1e21_V_per_m2": 0.65, "asymmetry": 0.16}, "C17": {"Vzz_1e21_V_per_m2": 2.02, "asymmetry": 0.25}, "H1": {"Vzz_1e21_V_per_m2": 2.66, "asymmetry": 0.06, "isotope": "2H", "quadrupole_coupling_size_MHz": 0.184, "highest_NQR_line_MHz": 0.14}, "H2": {"Vzz_1e21_V_per_m2": 2.85, "asymmetry": 0.04, "isotope": "2H", "quadrupole_coupling_size_MHz": 0.197, "highest_NQR_line_MHz": 0.15}, "H3": {"Vzz_1e21_V_per_m2": 2.81, "asymmetry": 0.06, "isotope": "2H", "quadrupole_coupling_size_MHz": 0.194, "highest_NQR_line_MHz": 0.148}, "H4": {"Vzz_1e21_V_per_m2": 2.89, "asymmetry": 0.07, "isotope": "2H", "quadrupole_coupling_size_MHz": 0.2, "highest_NQR_line_MHz": 0.153}, "H5": {"Vzz_1e21_V_per_m2": 2.85, "asymmetry": 0.06, "isotope": "2H", "quadrupole_coupling_size_MHz": 0.197, "highest_NQR_line_MHz": 0.151}, "H6": {"Vzz_1e21_V_per_m2": 2.56, "asymmetry": 0.08, "isotope": "2H", "quadrupole_coupling_size_MHz": 0.177, "highest_NQR_line_MHz": 0.136}, "H7": {"Vzz_1e21_V_per_m2": 2.59, "asymmetry": 0.07, "isotope": "2H", "quadrupole_coupling_size_MHz": 0.179, "highest_NQR_line_MHz": 0.138}, "H8": {"Vzz_1e21_V_per_m2": 2.78, "asymmetry": 0.02, "isotope": "2H", "quadrupole_coupling_size_MHz": 0.192, "highest_NQR_line_MHz": 0.145}, "H9": {"Vzz_1e21_V_per_m2": 2.9, "asymmetry": 0.06, "isotope": "2H", "quadrupole_coupling_size_MHz": 0.2, "highest_NQR_line_MHz": 0.153}, "H10": {"Vzz_1e21_V_per_m2": 2.54, "asymmetry": 0.05, "isotope": "2H", "quadrupole_coupling_size_MHz": 0.176, "highest_NQR_line_MHz": 0.134}, "H11": {"Vzz_1e21_V_per_m2": 2.83, "asymmetry": 0.05, "isotope": "2H", "quadrupole_coupling_size_MHz": 0.195, "highest_NQR_line_MHz": 0.149}, "H12": {"Vzz_1e21_V_per_m2": 2.8, "asymmetry": 0.03, "isotope": "2H", "quadrupole_coupling_size_MHz": 0.194, "highest_NQR_line_MHz": 0.147}, "H13": {"Vzz_1e21_V_per_m2": 2.76, "asymmetry": 0.02, "isotope": "2H", "quadrupole_coupling_size_MHz": 0.191, "highest_NQR_line_MHz": 0.144}, "H14": {"Vzz_1e21_V_per_m2": 2.84, "asymmetry": 0.04, "isotope": "2H", "quadrupole_coupling_size_MHz": 0.197, "highest_NQR_line_MHz": 0.149}, "H15": {"Vzz_1e21_V_per_m2": 2.67, "asymmetry": 0.05, "isotope": "2H", "quadrupole_coupling_size_MHz": 0.185, "highest_NQR_line_MHz": 0.141}, "H16": {"Vzz_1e21_V_per_m2": 2.56, "asymmetry": 0.07, "isotope": "2H", "quadrupole_coupling_size_MHz": 0.177, "highest_NQR_line_MHz": 0.136}, "N1": {"Vzz_1e21_V_per_m2": -8.92, "asymmetry": 0.32, "isotope": "14N", "quadrupole_coupling_size_MHz": 4.41, "highest_NQR_line_MHz": 3.66}, "N2": {"Vzz_1e21_V_per_m2": -8.96, "asymmetry": 0.27, "isotope": "14N", "quadrupole_coupling_size_MHz": 4.43, "highest_NQR_line_MHz": 3.62}, "Cl1": {"Vzz_1e21_V_per_m2": 34.5, "asymmetry": 0.14, "Vzz_axis": "towards a neighbouring C", "isotope": "35Cl", "quadrupole_coupling_size_MHz": 68.2, "highest_NQR_line_MHz": 34.2}, "Cl2": {"Vzz_1e21_V_per_m2": 34.3, "asymmetry": 0.12, "Vzz_axis": "towards a neighbouring C", "isotope": "35Cl", "quadrupole_coupling_size_MHz": 67.8, "highest_NQR_line_MHz": 34.0}}}, "ground_state": {"method": "r²SCAN+rVV10", "program": "dft", "energy_above_hull_meV_per_atom": 267, "magnetic_order": "none"}, "notes_on_the_results": {"notes": ["By Löwdin's projections, Cl1's p orbital along the axis of Vzz holds 1.28 electrons, and the two across it 1.94 each on average; Cl2's p orbital along the axis of Vzz holds 1.27 electrons, and the two across it 1.93 each on average. These counts move charge from anions to cations, so they compare only between sites with like neighbours, and to about 0.03 electron. In our tests such counts followed large changes of a gradient, but not always those of about 10%.", "The remaining notes are on the crystal's structure and ground state.", "Its volume ends 7% smaller than in the measured structure from which it began. The calculation leaves out thermal and zero-point expansion."]}, "run_times": {"this_property": ["r²SCAN+rVV10 single point with electric field gradients (74 atoms, 60 k-points): 33 s on 16 vCPUs (Intel Xeon).", "r²SCAN+rVV10 single point (74 atoms, 60 k-points): 35 s on 16 vCPUs (AMD EPYC).", "Together these used 18 vCPU-minutes."]}}